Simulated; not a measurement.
{"formula": "BaZnSnS4", "space_group": "Fdd2", "property": "point defect", "of": {"defect": "K on Ba's site", "site": ["Ba", "8a", 0, 0, 0.5]}, "method": {"name": "r²SCAN+rVV10 supercell at one k-point, searched from several starting structures in PBEsol, corrected for its size, and set against HSE06's band edges", "program": "VASP 6.6.1, with our DFT code for the band edges and the permittivity, and pydefect 0.10.1 for the correction", "known_error": "Twenty-four acceptors' levels were 0.26 eV from measured ones on average, and mostly too deep, and localised holes were up to 0.8 eV too deep; formation energies were 0.5 eV off for Schottky and Frenkel pairs, nearly all in halides, and a like calculation of neutral oxygen vacancies was 0.8 eV off."}, "notes": ["Charges from +3 to −1 were calculated, in a supercell of 56 atoms whose images lie 12.4 Å apart. There, at one mean-value k-point, away from Γ, VASP relaxed 17 defect structures with PBEsol, and then, with r²SCAN+rVV10, the best at each charge that the defect held. A relaxation stops, often at its first step in the second functional, once it is predicted to gain under 4 meV more in the first or 8 meV in the second, and that gain is counted. One that runs out of steps may have up to 50 meV left. The size correction (after Kumagai and Oba) uses a static permittivity of 7.5 to 9.1 by axis. Of three sites it is on the one that is lowest at a charge of −1, by 0.01 and 0.02 eV in PBEsol. Its other charges were started only there, and on another site its levels may differ.", "The remaining notes are on the crystal's structure and ground state.", "The gap in r²SCAN+rVV10 is typically 20 to 30% too narrow, by our tests."], "caution": "Some of these results are doubtful; see the notes after them.", "values": {"host_band_gap_eV": 3.42, "stable_charges": [0, -1], "further_charges_may_be_stable": true, "transition_levels": [{"charges": "0/-1", "above_valence_band_eV": 0.6, "below_conduction_band_eV": 2.81, "kind": "hole localised at the defect"}], "formation_energy_with_fermi_level_at_valence_band_top_eV": {"0": 1.29, "-1": 1.89}, "formation_energy_with_fermi_level_in_mid_gap_eV": 0.18, "growth_for_these_energies": {"favours_the_defect": "most", "chemical_potentials_from_elements_at_0_K_eV": {"K": -2.59, "Ba": -5.25}, "in_equilibrium_with": ["the phases into which the crystal would decompose, in its place", "solid BaSnS₃ from the Materials Project", "solid KSnS₄ from the Materials Project", "solid K₂Sn₂S₅ from the Materials Project"]}, "unpaired_electrons": {"0": 1, "-1": 0}, "capture_of_a_carrier": {"charge_before": 0, "captures": "electron", "zero_phonon_line_eV": 2.82, "relaxation_energy_eV": 0.61, "mean_phonon_energy_meV": 26, "huang_rhys_factor": 23.3, "classical_barrier_to_nonradiative_capture_eV": 2.02, "emission_peak_if_radiative_eV": 2.21, "emission_width_at_300_K_eV": 0.43}}, "structure": {"cell": {"a": 21.391, "b": 21.868, "c": 12.689}, "sites": [["Ba", "8a", 0, 0, 0.0034], ["Ba", "8a", 0, 0, 0.5], ["Ba", "16b", 0.001, 0.2482, 0.0019], ["Zn", "16b", 0.0723, 0.1253, 0.2143], ["Zn", "16b", 0.1115, 0.1246, 0.7501], ["Sn", "16b", 0.0701, 0.375, 0.2917], ["Sn", "16b", 0.1132, 0.3757, 0.752], ["S", "16b", 0.0277, 0.3759, 0.6327], ["S", "16b", 0.0327, 0.124, 0.8718], ["S", "16b", 0.0457, 0.1261, 0.3886], ["S", "16b", 0.0482, 0.3742, 0.1083], ["S", "16b", 0.1248, 0.4573, 0.3776], ["S", "16b", 0.1263, 0.4569, 0.8791], ["S", "16b", 0.125, 0.0431, 0.1294], ["S", "16b", 0.1245, 0.0432, 0.6266]], "relaxed_in": "r²SCAN+rVV10", "starting_structure": "a measured one from the Crystallography Open Database"}, "ground_state": {"method": "r²SCAN+rVV10", "program": "our DFT code", "energy_above_hull_meV_per_atom": 10, "magnetic_order": "none"}, "notes_on_the_results": {"notes": ["Aligned by the mean electrostatic potential, HSE06's valence-band top lies 0.41 eV below r²SCAN+rVV10's, and its conduction-band bottom 0.24 eV above r²SCAN+rVV10's, whose gap is 2.76 eV with the supercell's settings. These values leave out spin–orbit coupling, which narrows the ground state's gap by 0.02 eV. Unless it is said below, a deep level stays put while those edges move, so its depth changes by that edge's shift.", "At the level (0/−1) the hole is localised on a pair of S that were 3.58 Å apart. Its energy is taken from the orbital that it empties, in the distorted cell with that orbital filled, since r²SCAN would spread it out, and moves with the valence-band top from r²SCAN to HSE06. It isn't known whether the defect can turn positive, since no starting structure put a second hole into the first one's distortion.", "At a charge of −1, it has 8 S at 3.26 Å, where Ba had 8 S at 3.25 Å. At a charge of 0 the defect has the localised hole. It is shared by two S, which close from 3.58 to 3.25 Å and hold 40% and 34% of its orbital.", "These energies put the crystal 10 meV per atom above its competing phases of other formulas, which is within the functional's error, so it is taken as level with them, which narrows the chemical potentials' range or fixes them.", "At a charge of 0 the defect can capture an electron from the conduction-band bottom, which frees 2.82 eV. The atoms then move, by 3.6 amu^½ Å in mass-weighted distance, and give 0.61 eV to phonons, so the emission peaks at 2.21 eV. Of that relaxation, 0.14 eV is the correction for the cell's size, mostly for the ions' polarisation beyond it. The motion and its forces are only those within the cell. By the forces that set off that motion, the phonons' mean energy is 26 meV, and so the Huang–Rhys factor is 23. That makes the band 0.30 eV wide at half its height in the cold, and 0.43 eV at 300 K. The two states' parabolas cross 2.0 eV up, which is the classical barrier to capture without light. Any error in HSE06's gap passes into these energies. Stiff modes rule the phonons' mean energy, so the Huang–Rhys factor is a lower bound. The electron is taken from its band's edge, though by this method it first traps itself in this crystal, by 0.52 eV, which would lower the zero-phonon line by as much. In our tests in GaN, this method's emission peaks were 0.15 to 0.9 eV too low.", "These further numbers aren't settled. A state at a charge of +1 isn't counted, since this method can't put a further, loosely held hole on the same footing as the trapped first one. If it is counted, then by r²SCAN+rVV10's own states, at +2, +1 and −1, without the trapped one, (+1/−1) lies 0.09 eV above the valence-band top.", "By this method a hole also traps itself in the perfect crystal, by 0.15 eV, so no more than the rest of its depth binds it to the defect.", "With the Fermi level less than 1.53 eV below the conduction-band bottom its energy is below zero, so it would form until it had pushed the Fermi level back.", "Only the nearest neighbours are listed, so longer bonds may be left out. HSE06 often makes so wide a gap too narrow, by a few tenths of an eV or, in the widest, by over 2 eV, so levels may lie further from one edge or both than is given, and one just inside the true gap may be missed. The edges' error also passes into the formation energies of charged states, and of those with a shallow or localised carrier."]}, "run_times": {"this_property": ["Our DFT code, r²SCAN single point, 2 runs (56 atoms): 15 s (2×2×2 k-mesh) and 43 s (3×3×3 k-mesh) on 16 vCPUs (AMD EPYC).", "Our DFT code, r²SCAN single point with band energies, 2 runs (56 atoms, 2×2×2 k-mesh): 27 s (bands at 4 k-points) and 60 s (bands at 35 k-points) on 16 vCPUs (AMD EPYC).", "Our DFT code, HSE06 single point with band energies (56 atoms, 4 k-points, bands at 1 k-point): 11 min on 32 vCPUs (Intel Xeon).", "Our DFT code, r²SCAN single point with band energies (56 atoms, 3×3×3 k-mesh, bands at 4 k-points): 83 s on 16 vCPUs (Intel Xeon).", "Our DFT code, r²SCAN DFPT Γ-point phonons, permittivity and Born charges with their ground state (56 atoms, 16 k-points, further k-points of its own for the field's response): 20 min on 16 vCPUs (Intel Xeon).", "pydefect, finite-size charge corrections, 24 runs: 2 to 3 s each on 4 vCPUs (AMD EPYC), summing to 52 s.", "Its runs, timed or not, include those on the perfect crystal, and any on an element, but not those behind its hull of competing phases."]}}